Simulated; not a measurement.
{"formula": "CeAu2Ge2", "space_group": "C2/m", "property": "a calculation that gave no result", "of": {"calculation": "small strains"}, "method": {"name": "small strains, for the crystal as relaxed in r²SCAN", "program": "The DFT code for the ground state"}, "notes": ["The remaining notes are on the crystal's structure and ground state.", "r²SCAN leaves the 4f electron of trivalent Ce at the Fermi level, which can make an insulator a metal. A partly filled 4f shell has several states in r²SCAN, and a calculation can end in one that is up to 0.1 eV per atom above the lowest.", "r²SCAN can give a metal moments that are too large, or that the real one lacks, and can choose the wrong order."], "caution": "The crystal's structure or ground state is in some doubt; see the notes after the results.", "structure": {"cell": {"a": 11.29, "b": 4.457, "c": 4.473, "beta": 113.3}, "sites": [["Ce", "2a", 0, 0, 0], ["Au", "4i", 0.2458, 0, 0.7721], ["Ge", "4i", 0.3823, 0, 0.4115]], "relaxed_in": "r²SCAN", "starting_structure": "a calculated one from the Materials Project"}, "ground_state": {"method": "r²SCAN", "program": "dft", "energy_above_hull_meV_per_atom": 0, "magnetic_order": "antiferromagnetic", "kind_of_order_is_decided_in_this_method": false}, "notes_on_the_results": {"notes": ["A strained cell's electrons did not reach self-consistency.", "The remaining notes are on the crystal's structure and ground state.", "The crystal's relaxation began in space group I4/mmm with 5 atoms in the primitive cell, and didn't keep that symmetry.", "The magnetic order is undecided, since the lowest states are too close to rank with confidence."]}, "run_times": {"this_calculation": ["r²SCAN relaxation in a fixed cell for the elastic constants, with its SCF unconverged, 7 runs (20 atoms, 288 k-points, spin-polarised): 19 to 45 min each on 16 vCPUs (AMD EPYC), summing to 3.5 h."]}}